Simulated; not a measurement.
{"property": "binding energies and charge levels of a defect pair", "host": "wurtzite GaN", "formula": "GaN", "space_group": "P6_3mc", "defect": "Cd on a site of Ga next to a vacancy of Ga", "symbol": "Cd_Ga–v_Ga", "method": "The defects' values and the gaps are calculated by DFT, and not measured. The main ones are the hybrid HSE06's, with r²SCAN's beside them where those were obtained. The program is the DFT code (and for some runs version 0.2.0), a plane-wave PAW code, at 420 eV, with one mean-value k-point in each supercell. In every functional the cell is held at r²SCAN's lattice, and the host's sites and the distances between them are r²SCAN's. At each charge r²SCAN relaxed many starts in the small cell (sites, bonds made or broken, spins and random moves), and the best of those in the main cell. HSE06 then relaxed the best few at the charges that might be stable, with further starts where a carrier might settle on one atom. Charged cells have Kumagai and Oba's correction (Phys. Rev. B 89, 195205), by our own code, with the static permittivity. Band edges are the perfect crystal's in the same functional, a hybrid's from a coarse mesh plus r²SCAN's change to a fine one, and they aren't shifted to the measured gap. As a check of the size, r²SCAN's lowest structures were relaxed again in the large cell. There is no spin–orbit coupling, dispersion term or vibrational energy. Each run's spin is collinear and fixed. Open shells with no net spin were tried only on dangling bonds in a covalent crystal, or where some moments had turned over by themselves. Holes on separate anions were mostly tried only with parallel spins, so their net spin is undecided.", "known_error": "Against 60 measured levels of pairs, most of them in Si and none a deep one in an oxide, this method's HSE06 missed by 0.09 eV on average and by at most 0.42, so close levels or spins may be in the wrong order, and 14 of the 60 came out metastable or at or beyond a band's edge. Against 18 measured binding energies HSE06 missed by 0.21 eV on average and by at most 0.74, nearly always binding too strongly. Other functionals' values weren't checked against measurements. Levels in wide-gap oxides and nitrides are probably less sure, since they move with the share of exact exchange. The large cell moved about 95% of r²SCAN's levels and bindings by 0.09 eV or less, though it tends to move a layered host's further. Searching 61 defects again, with three times the random moves, found a lower state in HSE06 for 5 of them, by 0.2 to 0.5 eV, and at 7 of 183 stable charges.", "definitions": "The two parts are nearest neighbours of their kinds of site, and an interstitial lies beside its partner or on an atom beside it. A binding energy is the separate parts' energy less the pair's, so it's positive where they attract. At a fixed charge the parts share it in the cheapest way that their counted states allow, which may leave a hole (h⁺) or an electron (e⁻) to the crystal. At a given Fermi level each has its own stable charge, and electrons come and go at that level. A neutral defect is the lowest of its neutral state and its charged ones with their carriers given to the crystal, at the band's edge or self-trapped. Each charge has the lowest sites, shape and spin that were found for it, so a level may join states on unlike sites. Levels are thermodynamic. Stable charges, structures and unlabelled values are HSE06's. A level at or just beyond an edge is of a localised state, and may lie inside the real gap, above all where HSE06's is too narrow. Another functional's values are for the same charges, from its own valence band, and may lie outside its own gap. They're left out where no such state was obtained in it, or its lowest isn't counted. A state isn't counted if a carrier has over 30% of its weight spread on the far half of the atoms, so shallow, hydrogen-like levels are missing, and such a donor or acceptor shows as charged across the gap. Nor is one in which the host breaks down at an extreme charge, by joining its anions with more holes than the parts bring or by further atoms leaving their sites, though most that have a milder charge's shape do count, as do most pairs with v_O at +2. Such states weren't searched in full. A state's energy is its cell's less the perfect cell's, with its electrons exchanged at the valence band's top and no reservoir for its atoms. Its nearest atoms are in Å from its middle. An atom's moment is the spin in its share of the cell, which can be a neighbour's dangling bond's. A small v is a vacancy.", "notes_with_values_in_HSE06_unless_they_name_another_method": ["Some of these results are doubtful; see the notes after them."], "band_gap_eV": {"HSE06": 3.2, "r2SCAN": 2.35}, "binding_energies": {"at_fixed_charge": [{"reaction": "Cd_Ga(+1) + v_Ga(+1) → Cd_Ga–v_Ga(+2)", "doubt": "Undecided, since in HSE06 it would move by -0.3 eV with the rearranged states that aren't counted.", "binding_eV": {"HSE06": 2.14, "r2SCAN": 1.12, "r2SCAN_in_the_large_cell": 1.07}}, {"reaction": "Cd_Ga(0) + v_Ga(+1) → Cd_Ga–v_Ga(+1)", "binding_eV": {"HSE06": 1.65, "r2SCAN": 1.05, "r2SCAN_in_the_large_cell": 1.03}}, {"reaction": "Cd_Ga(-1) + v_Ga(+1) → Cd_Ga–v_Ga(0)", "binding_eV": {"HSE06": 1.07, "r2SCAN": 0.82, "r2SCAN_in_the_large_cell": 0.79}}, {"reaction": "Cd_Ga(-1) + v_Ga(-1) → Cd_Ga–v_Ga(-2)", "binding_eV": {"HSE06": -0.22, "r2SCAN": -0.25, "r2SCAN_in_the_large_cell": -0.23}}, {"reaction": "Cd_Ga(-1) + v_Ga(-2) → Cd_Ga–v_Ga(-3)", "binding_eV": {"HSE06": -0.54, "r2SCAN": -0.56, "r2SCAN_in_the_large_cell": -0.53}}, {"reaction": "Cd_Ga(-1) + v_Ga(-3) → Cd_Ga–v_Ga(-4)", "binding_eV": {"HSE06": -1.37, "r2SCAN": -1.34, "r2SCAN_in_the_large_cell": -1.29}}], "by_fermi_level_in_HSE06": [{"fermi_level": "the valence band's top", "reaction": "Cd_Ga(0) + v_Ga(+1) → Cd_Ga–v_Ga(+2) + e⁻", "binding_eV": {"HSE06": 2.15}}, {"fermi_level": "mid-gap", "reaction": "Cd_Ga(-1) + v_Ga(-1) → Cd_Ga–v_Ga(0) + 2 e⁻", "binding_eV": {"HSE06": 0.02}}, {"fermi_level": "the conduction band's bottom", "reaction": "Cd_Ga(-1) + v_Ga(-3) → Cd_Ga–v_Ga(-4)", "binding_eV": {"HSE06": -1.37}}], "between_neutral_defects_in_HSE06": {"binding_eV": {"HSE06": 1.32}, "with_their_carriers_in_the_crystal": []}, "further_apart_in_r2SCAN": {"charge": -4, "about": "Some pairings beyond nearest neighbours, on the nearest pair's kinds of site, each relaxed once at its spin, with no search. A negative energy means that it's bound more strongly.", "pairings": [{"sites_apart_Å": 4.5, "energy_above_the_nearest_pair_eV": {"r2SCAN": -0.54}}, {"sites_apart_Å": 4.5, "energy_above_the_nearest_pair_eV": {"r2SCAN": -0.5}}, {"sites_apart_Å": 4.5, "energy_above_the_nearest_pair_eV": {"r2SCAN": -0.49}}]}}, "stable_charges_in_HSE06": [2, 1, 0, -2, -3, -4], "charge_transition_levels": [{"transition": "(+2/+1)", "above_valence_band_eV": {"HSE06": 0.5, "r2SCAN": -0.04, "r2SCAN_in_the_large_cell": -0.03}, "below_conduction_band_in_HSE06_eV": 2.7}, {"transition": "(+1/0)", "above_valence_band_eV": {"HSE06": 1.05, "r2SCAN": 0.46, "r2SCAN_in_the_large_cell": 0.46}, "below_conduction_band_in_HSE06_eV": 2.15}, {"transition": "(0/-2)", "above_valence_band_eV": {"HSE06": 1.72, "r2SCAN": 1.05, "r2SCAN_in_the_large_cell": 1.03}, "below_conduction_band_in_HSE06_eV": 1.48}, {"transition": "(-2/-3)", "above_valence_band_eV": {"HSE06": 2.14, "r2SCAN": 1.67, "r2SCAN_in_the_large_cell": 1.66}, "below_conduction_band_in_HSE06_eV": 1.05}, {"transition": "(-3/-4)", "above_valence_band_eV": {"HSE06": 3.05, "r2SCAN": 2.53, "r2SCAN_in_the_large_cell": 2.5}, "below_conduction_band_in_HSE06_eV": 0.15}], "levels_of_metastable_charges_between": [{"transition": "(0/-1)", "above_valence_band_eV": {"HSE06": 1.72, "r2SCAN": 0.84, "r2SCAN_in_the_large_cell": 0.81}, "below_conduction_band_in_HSE06_eV": 1.48}, {"transition": "(-1/-2)", "above_valence_band_eV": {"HSE06": 1.72, "r2SCAN": 1.26, "r2SCAN_in_the_large_cell": 1.26}, "below_conduction_band_in_HSE06_eV": 1.48}], "parts_alone": {"Cd_Ga": {"stable_charges_in_HSE06": [0, -1], "charge_transition_levels": [{"transition": "(0/-1)", "above_valence_band_eV": {"HSE06": 0.47, "r2SCAN": 0.24, "r2SCAN_in_the_large_cell": 0.23}, "below_conduction_band_in_HSE06_eV": 2.73}]}, "v_Ga": {"stable_charges_in_HSE06": [1, 0, -1, -2, -3], "charge_transition_levels": [{"transition": "(+1/0)", "above_valence_band_eV": {"HSE06": 0.72, "r2SCAN": 0.04, "r2SCAN_in_the_large_cell": 0.04}, "below_conduction_band_in_HSE06_eV": 2.48}, {"transition": "(0/-1)", "above_valence_band_eV": {"HSE06": 1.42, "r2SCAN": 0.98, "r2SCAN_in_the_large_cell": 1.0}, "below_conduction_band_in_HSE06_eV": 1.78}, {"transition": "(-1/-2)", "above_valence_band_eV": {"HSE06": 1.83, "r2SCAN": 1.36, "r2SCAN_in_the_large_cell": 1.35}, "below_conduction_band_in_HSE06_eV": 1.37}, {"transition": "(-2/-3)", "above_valence_band_eV": {"HSE06": 2.22, "r2SCAN": 1.74, "r2SCAN_in_the_large_cell": 1.74}, "below_conduction_band_in_HSE06_eV": 0.98}]}}, "states": [{"method": "HSE06", "charge": 2, "stable_for_fermi_levels_eV": [0.0, 0.5], "net_spin_μB": 2, "structure": "One N lies between the sites, with 1 N at 1.24 Å and 2 Ga at 2.12 Å. One N lies between the sites, with 1 N at 1.24 Å and 2 Ga at 2.10 to 2.11 Å. One Cd lies on a 4-fold site of Ga, with 3 N at 2.13 Å. A 4-fold site of Ga is empty, 1.67 Å from the N, 1.66 Å from the N and 3.20 Å from the Cd. A 4-fold site of N is empty, 1.05 Å from the N, 2.24 Å from the N and 1.99 Å from the Cd. A 4-fold site of N is empty, 2.26 Å from the N, 1.07 Å from the N and 4.94 Å from the Cd. Its largest moments, in μB, are 0.87 on N and 0.86 on N.", "energy_eV": {"HSE06": -681.636}, "of_which_Kumagai_Oba_correction_eV": 0.514, "nearest_atoms": ["N -0.51 0.19 -0.39", "N 0.11 1.26 -0.39", "Cd -0.67 -2.69 0.53", "Ga 0.88 1.85 -2.25", "Ga -0.89 2.86 0.56", "Ga -0.63 -0.78 -2.27", "Ga -2.40 0.25 0.57", "N 1.07 -3.65 -0.21", "N -0.70 -2.63 2.66", "N -2.45 -3.61 -0.20", "N 0.89 0.11 2.73", "N 2.71 -0.94 -0.24", "Ga 2.81 3.04 0.64", "N -2.46 2.03 -0.13"], "next_state_found": {"method": "HSE06", "higher_by_eV": {"HSE06": 0.51}, "net_spin_μB": 4, "structure": "One N lies between the sites, with 1 N at 1.26 Å and 2 Ga at 2.18 to 2.23 Å. One Cd lies on a 4-fold site of Ga, with 3 N at 2.14 to 2.16 Å. A 4-fold site of Ga is empty, 1.43 Å from the N and 3.10 Å from the Cd. A 4-fold site of N is empty, 1.00 Å from the N and 4.82 Å from the Cd. The two empty sites are 1.95 Å apart. Those two atoms are 3.93 Å apart. Its largest moments, in μB, are 0.88 on N, 0.86 on N, 0.78 on N and 0.75 on N."}}, {"method": "HSE06", "charge": 1, "stable_for_fermi_levels_eV": [0.5, 1.05], "net_spin_μB": 1, "structure": "One N lies between the sites, with 1 N at 1.23 Å and 2 Ga at 2.10 to 2.11 Å. One N lies between the sites, with 1 N at 1.23 Å and 2 Ga at 2.09 to 2.10 Å. One Cd lies on a 4-fold site of Ga, with 3 N at 2.13 to 2.15 Å. A 4-fold site of N is empty, 1.07 Å from the N, 2.24 Å from the N and 1.97 Å from the Cd. A 4-fold site of Ga is empty, 1.70 Å from the N, 1.68 Å from the N and 3.17 Å from the Cd. A 4-fold site of N is empty, 2.27 Å from the N, 1.09 Å from the N and 4.91 Å from the Cd. Its largest moments, in μB, are 0.85 on N.", "energy_eV": {"HSE06": -681.139}, "of_which_Kumagai_Oba_correction_eV": 0.096, "nearest_atoms": ["N -0.53 0.19 -0.41", "N 0.09 1.26 -0.41", "Cd -0.65 -2.67 0.56", "N 0.89 0.09 2.52", "Ga 0.88 1.84 -2.25", "Ga -0.63 -0.78 -2.27", "Ga -0.88 2.84 0.57", "Ga -2.39 0.25 0.58", "N -0.70 -2.63 2.68", "N 1.07 -3.65 -0.21", "N -2.43 -3.61 -0.19", "N 2.71 -0.95 -0.23", "Ga 2.80 3.02 0.66", "N -2.46 2.03 -0.13"], "next_state_found": {"method": "HSE06", "higher_by_eV": {"HSE06": 0.54}, "net_spin_μB": 3, "structure": "One Cd lies on a 4-fold site of Ga, with 4 N at 2.15 to 2.76 Å. A 4-fold site of Ga is empty, 3.06 Å from the Cd. Of the host's other atoms, these have drawn together: N–N from 3.18 to 1.37 Å. Of the host's other atoms, these have drawn apart: N–Ga from 1.95 to 3.24 Å. Its largest moments, in μB, are 0.87 on N, 0.86 on N, 0.46 on N and 0.42 on N."}}, {"method": "HSE06", "charge": 0, "stable_for_fermi_levels_eV": [1.05, 1.72], "net_spin_μB": 0, "structure": "One N lies between the sites, with 1 N at 1.23 Å and 2 Ga at 2.09 to 2.10 Å. One N lies between the sites, with 1 N at 1.23 Å and 2 Ga at 2.08 to 2.09 Å. One Cd lies on a 4-fold site of Ga, with 3 N at 2.13 to 2.16 Å. A 4-fold site of N is empty, 1.07 Å from the N, 2.24 Å from the N and 1.95 Å from the Cd. A 4-fold site of Ga is empty, 1.71 Å from the N, 1.69 Å from the N and 3.13 Å from the Cd. A 4-fold site of N is empty, 2.27 Å from the N, 1.09 Å from the N and 4.87 Å from the Cd.", "energy_eV": {"HSE06": -680.09}, "of_which_Kumagai_Oba_correction_eV": 0, "nearest_atoms": ["N -0.54 0.19 -0.41", "N 0.08 1.26 -0.41", "Cd -0.62 -2.65 0.55", "N 0.86 0.10 2.58", "Ga 0.88 1.82 -2.24", "N 2.59 -0.90 -0.20", "Ga -0.88 2.83 0.57", "Ga -0.62 -0.79 -2.26", "Ga -2.39 0.24 0.58", "N 1.09 -3.66 -0.21", "N -0.70 -2.63 2.68", "N -2.42 -3.61 -0.19", "Ga 2.80 2.99 0.65", "N -2.47 2.02 -0.13"], "next_state_found": {"method": "HSE06", "higher_by_eV": {"HSE06": 0.11}, "net_spin_μB": 0, "structure": "One N lies between the sites, with 2 N at 1.28 to 1.35 Å. One Cd lies 0.46 Å from a 4-fold site of Ga, with 3 N at 2.23 to 2.29 Å and 2 Ga at 2.72 to 2.79 Å. A 4-fold site of N is empty, 2.95 Å from the N and 1.48 Å from the Cd. A 4-fold site of Ga is empty, 1.10 Å from the N and 2.80 Å from the Cd. The two empty sites are 1.95 Å apart. Those two atoms are 3.84 Å apart. Of the host's other atoms, these have drawn apart: Ga–N from 1.95 to 2.82 Å."}}, {"method": "HSE06", "charge": -1, "stable_for_fermi_levels_eV": null, "net_spin_μB": 3, "structure": "One Cd lies on a 4-fold site of Ga, with 4 N at 2.12 to 2.19 Å. A 4-fold site of Ga is empty, 3.10 Å from the Cd. Its largest moments, in μB, are 0.82 on N, 0.82 on N, 0.82 on N and 0.21 on N.", "energy_eV": {"HSE06": -678.374}, "of_which_Kumagai_Oba_correction_eV": 0.232}, {"method": "HSE06", "charge": -2, "stable_for_fermi_levels_eV": [1.72, 2.14], "net_spin_μB": 2, "structure": "One Cd lies on a 4-fold site of Ga, with 4 N at 2.12 to 2.21 Å. A 4-fold site of Ga is empty, 3.08 Å from the Cd. Its largest moments, in μB, are 0.84 on N and 0.84 on N.", "energy_eV": {"HSE06": -676.656}, "of_which_Kumagai_Oba_correction_eV": 0.78, "nearest_atoms": ["Cd -0.75 0.43 -1.28", "N 0.74 -0.40 3.35", "N 0.76 -2.40 0.57", "N -1.05 0.62 0.81", "N 0.97 -0.57 -2.06", "N -2.59 -0.52 -2.02", "N -0.83 2.51 -2.01", "N 2.58 0.62 0.54"], "next_state_found": {"method": "HSE06", "higher_by_eV": {"HSE06": 0.11}, "net_spin_μB": 2, "structure": "One Cd lies on a 4-fold site of Ga, with 4 N at 2.12 to 2.21 Å. A 4-fold site of Ga is empty, 3.08 Å from the Cd. Its largest moments, in μB, are 0.85 on N and 0.83 on N."}}, {"method": "HSE06", "charge": -3, "stable_for_fermi_levels_eV": [2.14, 3.05], "net_spin_μB": 1, "structure": "One Cd lies on a 4-fold site of Ga, with 4 N at 2.11 to 2.21 Å. A 4-fold site of Ga is empty, 3.06 Å from the Cd. Its largest moments, in μB, are 0.85 on N.", "energy_eV": {"HSE06": -674.511}, "of_which_Kumagai_Oba_correction_eV": 1.668, "nearest_atoms": ["Cd -0.74 0.43 -1.27", "N -1.09 0.63 0.80", "N 0.71 -0.41 3.40", "N 0.98 -0.56 -2.06", "N 0.73 -2.44 0.56", "N 2.48 0.59 0.56", "N -2.60 -0.52 -2.02", "N -0.84 2.51 -2.02"], "next_state_found": {"method": "HSE06", "higher_by_eV": {"HSE06": 0.02}, "net_spin_μB": 1, "structure": "One Cd lies on a 4-fold site of Ga, with 4 N at 2.12 to 2.23 Å. A 4-fold site of Ga is empty, 3.09 Å from the Cd. Its largest moments, in μB, are 0.86 on N."}}, {"method": "HSE06", "charge": -4, "stable_for_fermi_levels_eV": [3.05, 3.2], "net_spin_μB": 0, "structure": "One Cd lies on a 4-fold site of Ga, with 4 N at 2.10 to 2.26 Å. A 4-fold site of Ga is empty, 2.95 Å from the Cd.", "energy_eV": {"HSE06": -671.461}, "of_which_Kumagai_Oba_correction_eV": 2.883, "nearest_atoms": ["Cd -0.75 0.43 -1.20", "N -0.95 0.54 0.88", "N 0.75 -2.47 0.48", "N 2.53 0.59 0.49", "N 0.96 -0.55 -2.12", "N 0.76 -0.44 3.45", "N -0.84 2.50 -2.09", "N -2.59 -0.52 -2.09"], "next_state_found": {"method": "HSE06", "higher_by_eV": {"HSE06": 0.09}, "net_spin_μB": 0, "structure": "One Cd lies on a 4-fold site of Ga, with 4 N at 2.08 to 2.30 Å. A 4-fold site of Ga is empty, 3.01 Å from the Cd."}}], "search": {"charges_tried": [-6, -5, -4, -3, -2, -1, 0, 1, 2, 3, 4], "r2SCAN_relaxations_in_the_small_cell": 555, "r2SCAN_relaxations_in_the_main_cell": 67, "HSE06_relaxations": 44}, "host_crystal": {"lattice": "relaxed in r²SCAN", "primitive_cell_Å": ["3.1830 0.0000 0.0000", "-1.5915 2.7566 0.0000", "0.0000 0.0000 5.1833"], "atoms_Å": ["Ga 0.0000 1.8377 0.0001", "Ga 1.5915 0.9189 2.5917", "N 0.0000 1.8377 1.9530", "N 1.5915 0.9189 4.5447"], "static_permittivity_in_r2SCAN_xx_yy_zz": [9.6, 9.6, 10.6], "supercells": {"small": {"atoms": 72, "nearest_image_Å": 9.9}, "main": {"atoms": 156, "nearest_image_Å": 12.6, "matrix": [[3, -1, 1], [-2, -3, 2], [1, -2, -2]], "k_point": [0.23, 0.27, 0.25]}, "large": {"atoms": 312, "nearest_image_Å": 16.4}}}, "notes_on_the_results": {"notes_with_values_in_HSE06_unless_they_name_another_method": ["Cd_Ga–v_Ga(+2) is metastable: in r²SCAN the same atoms are 0.94 eV lower as another defect, which isn't counted and wasn't itself searched. There: One N lies 0.51 Å from a 4-fold site of Ga, with 1 N at 1.17 Å. One Cd lies on a 4-fold site of Ga, with 3 N at 2.14 to 2.15 Å. A 4-fold site of N is empty, 2.01 Å from the N and 1.90 Å from the Cd. Those two atoms are 2.85 Å apart.", "Cd_Ga–v_Ga(+2) has more of the host's atoms off their sites than at -4, so its further carriers may be held by the rearranged host as much as by the defect.", "Cd_Ga–v_Ga(+1) is metastable: in r²SCAN the same atoms are 0.32 eV lower as another defect, which isn't counted and wasn't itself searched. There: One N lies 0.43 Å from a 4-fold site of Ga, with 1 N at 1.20 Å. One Cd lies 0.35 Å from a 4-fold site of Ga, with 3 N at 2.20 to 2.24 Å. A 4-fold site of N is empty, 2.05 Å from the N and 1.60 Å from the Cd. Those two atoms are 3.19 Å apart. Its largest moments, in μB, are 0.16 on Ga, 0.14 on Cd, 0.14 on Ga and 0.11 on N.", "Cd_Ga–v_Ga(+1) has more of the host's atoms off their sites than at -4, so its further carriers may be held by the rearranged host as much as by the defect.", "Cd_Ga–v_Ga(0) is metastable: in r²SCAN the same atoms are 0.28 eV lower as another defect, which isn't counted and wasn't itself searched. There: One Cd lies 0.46 Å from a 4-fold site of Ga, with 3 N at 2.23 to 2.30 Å and 2 Ga at 2.74 to 2.76 Å. One N lies 0.50 Å from a 4-fold site of Ga, with 1 N at 1.19 Å. A 4-fold site of N is empty, 1.49 Å from the Cd and 2.12 Å from the N. Those two atoms are 3.17 Å apart.", "Cd_Ga–v_Ga(0) has more of the host's atoms off their sites than at -4, so its further carriers may be held by the rearranged host as much as by the defect.", "Cd_Ga–v_Ga(-4) has a charge correction of 2.9 eV, so its energy is less sure.", "In r²SCAN, at some Fermi levels, the atoms of Cd_Ga–v_Ga are lower as another defect of charge +2, which isn't counted. There: One N lies 0.51 Å from a 4-fold site of Ga, with 1 N at 1.17 Å. One Cd lies on a 4-fold site of Ga, with 3 N at 2.14 to 2.15 Å. A 4-fold site of N is empty, 2.01 Å from the N and 1.90 Å from the Cd. Those two atoms are 2.85 Å apart.", "Cd_Ga–v_Ga(+3) has a state in which atoms of the host have joined or left their sites to take the further holes, which isn't counted. It would lie under the less positive charges for a Fermi level below 0.32 eV.", "v_Ga(+1) has another spin within 0.1 eV, so its spin is undecided.", "v_Ga(0) has another spin within 0.1 eV, so its spin is undecided.", "v_Ga(+2) has a state in which atoms of the host have joined or left their sites to take the further holes, which isn't counted. It would lie under the less positive charges for a Fermi level below 0.34 eV.", "v_Ga(+3) has a state in which atoms of the host have joined or left their sites to take the further holes, which isn't counted. It would lie under the less positive charges for a Fermi level below 0.28 eV."]}, "run_times": ["search of many r²SCAN relaxations, four at a time, in the small cell, 16 runs (71 to 72 atoms): 557 to 2,184 s each on 16 vCPUs (AMD EPYC).", "r²SCAN relaxation, in the main cell, 72 runs: 49 to 548 s each on 8 vCPUs (AMD EPYC, Intel Xeon).", "HSE06 band edges, in the primitive cell (4 atoms): 11 s on 32 vCPUs (AMD EPYC).", "r²SCAN band edges, in the primitive cell, 2 runs (4 atoms): 6 to 9 s each on 32 vCPUs (AMD EPYC).", "HSE06 relaxation, in the main cell, 45 runs: 6 to 23 s each on one H100.", "r²SCAN relaxation, in the large cell: 58 s on 32 vCPUs (AMD EPYC).", "r²SCAN relaxation, in the large cell, 7 runs: 7 to 12 s each on one H100."]}